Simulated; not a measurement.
{"formula": "DyFe2SiC", "space_group": "Cmcm", "property": "electric field gradients and quadrupole couplings", "method": {"name": "r²SCAN", "program": "our DFT code", "known_error": "In our tests on 74 crystals, none a known magnet or with a U, 83 quadrupole couplings lay typically 10% from the measured ones, but small ones can be far off, and in four salts with nearly degenerate d orbitals Fe's Mössbauer splittings were mostly 1.6 to 3 times too large."}, "notes": ["The gradients are for atoms at rest. Vzz is the tensor's principal value of largest size.", "The gradients are those of the magnetic state, whose order, uneven filling of the orbitals or slight distortion can give a site a gradient or an asymmetry that the structure's symmetry forbids. Where it makes a site's atoms differ, the largest is given.", "In our tests on five metals of lanthanides with 4f in the core, each relaxed in both codes, our DFT code's and VASP's gradients at atoms other than the lanthanide and Pt differed by up to a quarter, and small ones and their asymmetries by more.", "The remaining notes are on the crystal's structure and ground state.", "Dy is calculated as trivalent, with its 4f electrons held in the core, so their moment and levels are left out. Its PAW file is pslibrary's, regenerated with an added f projector that was set by agreement with VASP.", "r²SCAN can give a metal moments that are too large, or that the real one lacks, and can choose the wrong order."], "caution": "Some of these results are doubtful; see the notes after them.", "structure": {"cell": {"a": 3.596, "b": 10.654, "c": 7.045}, "sites": [["Dy", "4c", 0, 0.4579, 0.25], ["Fe", "8f", 0, 0.1665, 0.0549], ["Si", "4c", 0, 0.7333, 0.25], ["C", "4a", 0, 0, 0]], "relaxed_in": "r²SCAN", "starting_structure": "a calculated one from the Materials Project"}, "values": {"sites": {"Dy": {"Vzz_1e21_V_per_m2": null}, "Fe": {"Vzz_1e21_V_per_m2": 3.4, "asymmetry": 0.94}, "Si": {"Vzz_1e21_V_per_m2": 2.06, "asymmetry": 0.59}, "C": {"Vzz_1e21_V_per_m2": -2.31, "asymmetry": 0.33, "Vzz_axis": "towards a neighbouring Fe"}}}, "ground_state": {"method": "r²SCAN", "program": "our DFT code", "energy_above_hull_meV_per_atom": 0, "magnetic_order_without_4f_moments": "antiferromagnetic"}, "notes_on_the_results": {"notes": ["In 10²¹ V/m², Vzz comes out as +10.1 (asymmetry 0.29) at Dy. That isn't given as a value, since the 4f electrons are frozen as a round shell, which leaves out their own gradient.", "By Löwdin's projections, C's p orbital along the axis of Vzz holds 1.19 electrons, and the two across it 1.11 each on average. These counts move charge from anions to cations, so they compare only between sites with like neighbours, and to about 0.03 electron. In our tests an imbalance of under 0.2 electron followed the gradient poorly.", "At Fe and Si, a coarser mesh of k-points may change the gradient by up to a quarter, or by 0.04 × 10²¹ V/m² where it is small.", "Where the asymmetry is near 1, Vzz's sign and axis say little."]}, "run_times": {"this_property": ["Our DFT code, r²SCAN single point with electric field gradients, 2 runs (20 atoms, spin-polarised): 66 s (336 k-points) and 1.9 min (720 k-points) on 16 vCPUs (AMD EPYC).", "Our DFT code, r²SCAN single point (20 atoms, 336 k-points, spin-polarised): 70 s on 16 vCPUs (AMD EPYC).", "Together these used 67 vCPU-minutes."]}}